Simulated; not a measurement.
{"what": "Modifying a surface, as before an etch: Cl replaced by F, on Si(111), with one Cl on each top Si atom", "coverage": "3 exchanges in the cell, which is 2.6 per nm², or 1/3 for each (1×1) cell of the unreconstructed face", "series": "The coverage changes, through 1, 3, 6 and 9 in the cell.", "method": "Plane-wave PAW DFT in our DFT code, with a smooth cutoff centred on 570 eV, a Γ-centred 3×3 mesh, a dipole correction, and Gaussian smearing of 0.02 eV, extrapolated to zero. Slabs and gases were relaxed in r²SCAN+rVV10. RPBE, rev-vdW-DF2 and HSE06 are single points on the r²SCAN+rVV10 structures and lattice, and of those only rev-vdW-DF2 has dispersion. The cell keeps the untreated lattice, so a modified layer can be strained. Energies have no zero-point, thermal or spin–orbit terms, and none is a barrier. Each slab's energy had a search for lower electronic states, spin-polarised ones included (a lighter one in HSE06). Each gas is the lowest of a few shapes, in each functional's own lowest spin, which needn't be the measured ground state.", "starting_surface": "Cl₉H₉Si₅₄, over 115.2 Å². The slab was cut from the bulk crystal, with 3 bilayers and an H-capped back. The lowest bilayer and its H are held.", "search": "Basin hopping with short anneals, on the learned potentials PET-MAD-XS and PET-MAD-S (1.6), which have no spin, tried 7,627 structures, with the added atoms on the surface, in its bonds and beneath it. The lowest structures on like materials were also tried here, first on a learned potential. The surface's own atoms could move, but none was added or lost beyond the exchange, which fixes only the net composition. A structure didn't count if a molecule had come off, if two like added atoms had bonded, if one lay among the held atoms, or if it stood over 6 Å above the starting top. DFT calculated 3 of them and relaxed 3, with PET-MAD-S choosing the optimiser's steps. The lowest in this cell needn't be the real surface's form, nor one that it can reach.", "known_errors": "This kind's check against measurements passed for structures, and missed for energies and levels. In r²SCAN+rVV10, 25 bond lengths of adatoms on metals, Si and Ge were off by a mean 1.3% (0.03 Å), and the commonest site was right in all 30 layers, though for I on Ni(100) the lowest structure was a rebuilt one, and not the measured overlayer. It overbound H, O, Cl and I on metals by a mean 12% of the bond to the free atom (0.41 eV in 14 cases, against a mark of 8%), and by 28% in the four with a halogen. On those 14, rev-vdW-DF2 erred by 12% and RPBE by 5%. They take the lowest calculated coverage, which can be below the measured one. In r²SCAN+rVV10, eight changes of a work function, ionisation energy or electron affinity were off by a mean 38% (0.51 eV, against a mark of 25%), and 11 of 12 measured signs were right. The largest error was 87% (2.6 eV), for O on diamond, where the search found a rebuilt layer that the real surface needn't have. No binding energy was checked on a semiconductor. Against nine measured enthalpies of reactions among main-group gases, the bare electronic energies were off by a mean 2% (0.16 eV) in r²SCAN+rVV10, 8% in RPBE, 5% in rev-vdW-DF2 and 2% in HSE06. Against four of tungsten's fluorides, which also lack spin–orbit coupling, r²SCAN+rVV10 overbound by a mean 7% (0.9 eV). Removal energies haven't been checked against measurements, and aren't etch rates. They can jump by several eV between coverages, with how well the hole heals. Of about 1,600 whose remaining atoms another calculation also reached, a fifth were over 10% lower with the rest in its lowest known form. RPBE's removal energies can be far below the others'. In one test each on Si, TiN and HfO₂, relaxing the slabs in RPBE at its own volume raised them by 1, 5 and 19% (up to 0.65 eV), which closed under a fifth of that difference. A second search, twice as hard and from another seed, ended over 0.05 eV a cell above or below the first in 3 of 78 plain overlayers, and in 33 of 76 rebuilt layers. Those 33 differed by a median 3% of the mean reaction energy (0.04 eV), and four by over 10%. On the same structures and one k-point, VASP differed from our DFT code by a mean 0.7% in both 173 reaction energies (0.01 eV) and 100 removal energies (0.03 eV).", "lowest_structure_in_r²SCAN+rVV10": "The added atoms lie on the surface, and break none of its back bonds.", "reaction_energies_eV (negative is downhill)": [{"reaction": "Cl(surface) + HF(g) → F(surface) + HCl(g)", "mean_from_the_starting_surface": {"r²SCAN+rVV10": -0.18, "RPBE": -0.33, "rev-vdW-DF2": -0.14, "HSE06": -0.23}, "methods_on_its_sign": "they agree", "mean_from_1_to_3_in_the_cell": {"r²SCAN+rVV10": -0.18, "RPBE": -0.33, "rev-vdW-DF2": -0.14, "HSE06": -0.23}}, {"reaction": "Cl(surface) + 1/2 F₂(g) → F(surface) + 1/2 Cl₂(g)", "mean_from_the_starting_surface": {"r²SCAN+rVV10": -2.03, "RPBE": -2.12, "rev-vdW-DF2": -1.99, "HSE06": -2.16}, "methods_on_its_sign": "they agree"}], "taking_off_an_atom": {"about": "The energy to take one atom of the surface into the gas, alone or with ligands from within 5 Å. PET-MAD-S ranked up to 12 unlike atoms that have enough within that reach, mostly with only their own and the nearest others, and DFT relaxed what the easiest of those left behind. That had no further search, so each value is an upper bound on its reaction's energy in this cell. A lone atom was taken from a modified site. Bonds and moves are net changes, since a like atom can drop into the hole. Only these products were tried.", "from_this_surface": [{"leaves_as": "SiF(g)", "its_unpaired_electrons_in_r²SCAN+rVV10": 1, "energy_eV": {"r²SCAN+rVV10": 6.22, "RPBE": 5.04, "rev-vdW-DF2": 5.56, "HSE06": 6.11}, "methods_on_the_sign": "they agree", "bonds_cut": {"Si–Si": 3}, "its_ligands": "It had 1 of its 1 ligand already.", "atoms_tried": 2, "largest_move_of_the_rest_Å": 0.14, "doubts": ["Some of these results are doubtful; see the notes after them."], "notes_on_the_results": {"doubts": ["It has little or no gap in r²SCAN+rVV10, and the mesh was chosen for a slab with one."]}}, {"leaves_as": "SiF₂(g)", "its_unpaired_electrons_in_r²SCAN+rVV10": 0, "energy_eV": {"r²SCAN+rVV10": 5.7, "RPBE": 4.48, "rev-vdW-DF2": 4.84, "HSE06": 5.4}, "methods_on_the_sign": "they agree", "bonds_cut": {"Si–F": 2, "Si–Si": 3, "Si–Cl": 1}, "net_bonds_gained_by_the_rest": {"Si–Cl": 1}, "its_ligands": "It had none of its 2 ligands, and took 2 from other atoms.", "atoms_tried": 1, "largest_move_of_the_rest_Å": 2.15}], "from_the_starting_surface": [{"leaves_as": "SiCl(g)", "its_unpaired_electrons_in_r²SCAN+rVV10": 1, "energy_eV": {"r²SCAN+rVV10": 6.27, "RPBE": 4.87, "rev-vdW-DF2": 5.66, "HSE06": 6.05}, "methods_on_the_sign": "they agree", "bonds_cut": {"Si–Si": 3}, "its_ligands": "It had 1 of its 1 ligand already.", "atoms_tried": 1, "largest_move_of_the_rest_Å": 0.15, "doubts": ["Some of these results are doubtful; see the notes after them."], "notes_on_the_results": {"doubts": ["It has little or no gap in r²SCAN+rVV10, and the mesh was chosen for a slab with one."]}}]}, "the_modified_layer": {"about": "All in r²SCAN+rVV10, as means over each group. For the surface's own atoms, two numbers are the values before and after the modification. Bonds are judged by distance. A back bond joins two of the starting surface's atoms, other than H and terminal groups, and counts as broken once it's 25% longer or another atom has gone into it. ICOHP (more negative for a stronger covalent bond, and not a bond energy) and the bond order ICOBI come from our DFT code's own, still provisional projection, and compare only between bonds of the same elements. Bader's charges are left out where their basins are in doubt. Löwdin's depend on the projection, and show only trends.", "added_atoms": [{"atoms": "3 F, bonded to 1 Si", "height_over_those_Å": 1.6, "Bader_charge_e": -0.87, "Löwdin_charge_e": -0.46, "F–Si": {"length_Å": 1.604, "ICOHP_eV": -8.11, "ICOBI": 0.67}}], "lowest_and_highest_added_atom_over_the_starting_top_Å": [-0.46, -0.46], "mean_distance_to_the_nearest_like_added_atom_Å": {"F": 6.66}, "the_surface's_atoms": [{"atoms": "3 Si, bonded to 1 F of the added atoms", "rise_Å": 0.0, "Bader_charge_e": [0.71, 0.89], "change_of_Löwdin_charge_e": 0.33, "back_bonds_an_atom": {"before": 3.0, "kept": 3.0}, "kept_back_bonds": {"to": "Si", "length_Å": [2.349, 2.349], "ICOHP_eV": [-5.52, -5.66], "ICOBI": [0.897, 0.894]}}], "broken_back_bonds_in_the_cell": 0}, "levels_eV": {"about": "The edges are the highest filled and lowest empty levels on the mesh, from the vacuum over the top face. The whole slab's are often states of its untreated back, so the upper half's take only levels with a third or more of their weight above about the starting slab's middle, and can jump by 1 eV or more as a level crosses that share. They are a thin slab's, which may be surface states, and aren't the bulk's ionisation energy or electron affinity.", "edges": {"r²SCAN+rVV10": {"before": {"whole_slab": [-5.92, -4.73], "upper_half": [-5.92, -4.73]}, "after": {"whole_slab": [-6.13, -4.94], "upper_half": [-6.13, -4.94]}}, "HSE06": {"before": {"whole_slab": [-6.25, -4.63], "upper_half": [-6.25, -4.63]}, "after": {"whole_slab": [-6.48, -4.86], "upper_half": [-6.48, -4.86]}}}, "rise_of_the_vacuum_level_over_the_held_atoms'_potential": {"r²SCAN+rVV10": 0.21, "RPBE": 0.21, "rev-vdW-DF2": 0.21, "HSE06": 0.22}}, "other_structures": {"others_that_r²SCAN+rVV10_relaxed_to_within_0.01_to_0.2_eV_a_cell": 0, "some_with_other_sites_or_bonds (which needn't be the next lowest)": [{"r²SCAN+rVV10_energy_above_this_one_eV_a_cell": 1.27, "added_atoms": "3 F bonded to 1 Si. Broken bonds of the surface's own: 1. New ones: 1."}]}, "structure": {"about": "Relaxed in r²SCAN+rVV10, in Cartesian Å, and without its 45 deepest atoms.", "cell": [[11.531, 0.0, 0.0], [-5.766, 9.986, 0.0], [0.0, 0.0, 30.0]], "added": ["F 5.76 1.11 12.14", "F 5.76 7.77 12.14", "F 0.00 4.44 12.14"], "others": ["Cl 3.84 4.44 12.59", "Cl 1.92 7.77 12.59", "Cl 9.61 1.11 12.59", "Cl 7.69 4.44 12.59", "Cl -1.92 7.77 12.59", "Cl 1.92 1.11 12.59", "Si 5.76 1.11 10.54", "Si 5.77 7.77 10.54", "Si 0.00 4.44 10.54", "Si 3.84 4.44 10.53", "Si 1.92 7.77 10.53", "Si 9.61 1.11 10.53", "Si 7.69 4.44 10.53", "Si -1.92 7.77 10.53", "Si 1.92 1.11 10.53", "Si 0.00 2.22 9.77", "Si 0.00 8.88 9.77", "Si 5.77 5.55 9.77", "Si 7.69 2.22 9.77", "Si -3.84 8.88 9.77", "Si 1.92 5.55 9.77", "Si 3.84 8.88 9.77", "Si -1.92 5.55 9.77", "Si 3.84 2.22 9.77"]}, "run_times": ["r²SCAN+rVV10 relaxation of the starting surface in our DFT code, with other functionals' single points (72 atoms): 517 s on 16 vCPUs (AMD EPYC).", "r²SCAN+rVV10 relaxations of a gas in our DFT code, with other functionals' single points, 7 runs (2 to 3 atoms): 93 to 1,851 s each on 8 vCPUs (AMD EPYC).", "relaxations with the treatment undone, on the learned potential PET-MAD-S (1.6): 69 s on 16 vCPUs (Intel Xeon 6975P-C).", "r²SCAN+rVV10 relaxations of the surfaces that products leave behind, in our DFT code, with other functionals' single points, 2 runs (70 atoms): 2,754 to 3,983 s each on 16 vCPUs (AMD EPYC, Intel Xeon).", "HSE06 single points in our DFT code, from r²SCAN+rVV10's states (70 atoms): 55 s on one H100.", "basin hopping on the learned potentials PET-MAD-XS and PET-MAD-S (1.6), 2 runs (72 atoms): 497 to 989 s each on 16 vCPUs (AMD EPYC).", "r²SCAN+rVV10 relaxations of a coverage's candidates in our DFT code, with other functionals' single points, 2 runs (72 atoms): 470 to 872 s each on 16 vCPUs (Intel Xeon, Intel Xeon 6975P-C).", "relaxations with a learned potential, and not DFT (72 atoms): 1 s on one shared H100.", "HSE06 single points in our DFT code, from r²SCAN+rVV10's states (70 atoms): 2,426 s on 32 vCPUs (AMD EPYC 9755).", "a look for atoms to remove, on the learned potential PET-MAD-S (1.6): 31 s on 16 vCPUs (AMD EPYC 9755)."]}